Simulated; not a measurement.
{"formula": "Sc3IrPd2", "space_group": "P4/mmm", "property": "optical response and colour of a metal", "method": {"name": "r²SCAN", "program": "dft", "known_error": "In our tests on 21 metals, its reflectance near 633 nm missed the measured one by 4 percentage points in the median, but by 19 to 28 in copper, TiN and AuAl₂, and in an earlier test by 38 in VN."}, "notes": ["The spectrum is that of independent particles, without local fields or spin–orbit coupling. The free electrons' damping isn't calculated, but taken as 0.1 eV. The transitions between bands are smeared by 0.1 eV, and their lifetimes, which would smooth peaks and dips, are left out.", "A reflectance is a flat surface's at normal incidence, and the colour is that of its mirror reflection in daylight. They and ε are means over polarisations. The film is free-standing and has that mean ε, and the sunlight is AM1.5G. The sphere is far smaller than the wavelength, and a value for a range is a mean over photon energy. The dip is the lowest clear local minimum from 390 to 750 nm, and its place is only rough.", "The lowest plasmon is taken as the first energy at which ε₁ rises through zero with an ε₂ under 2, or under 5 if that zero is sharp. The strongest peak of energy loss can lie far higher. Over 8 eV ε₁ often grazes zero, so the plasmon can be many eV wide, and another zero could have counted. Its energy hasn't been tested against measurement."], "values": {"unscreened_plasma_energy_of_free_electrons_eV": 5.55, "least_unscreened_plasma_energy_over_polarisations_eV": 5.1, "polarisation_of_plasmon_and_onset": "along c", "lowest_plasmon_eV": 11.19, "interband_onset_eV": null, "reflectance_percent": {"450 nm": 30, "550 nm": 44, "633 nm": 51, "650 nm": 53}, "permittivity_at_633_nm": {"ε1": -3.8, "ε2": 9.1}, "dip_in_reflectance": {"wavelength_nm": 410, "reflectance_percent": 25}, "interband_ε2": {"0.5 eV": 49, "0.75 eV": 33, "1 eV": 28, "1.25 eV": 17, "1.5 eV": 11, "2 eV": 8.6, "3 eV": 5.2, "5 eV": 15}, "plasmonic_quality_−ε1/ε2_at_633_nm": 0.41, "colour_CIELAB": {"L*": 72, "a*": 1, "b*": 17, "C*": 17}, "sunlight_absorbed_by_an_opaque_piece_percent": 40, "daylight_through_a_10_nm_film_percent": 46, "width_of_hyperbolic_range_eV": 0.0, "absorption_of_a_small_sphere_in_water_um2_per_um3": {"400 to 700 nm": 26, "700 to 1350 nm": 6.6}, "mean_interband_ε2_from_800_to_2500_nm": 25}, "structure": {"cell": {"a": 3.209, "c": 10.141}, "sites": [["Sc", "1a", 0, 0, 0], ["Sc", "2g", 0, 0, 0.3389], ["Ir", "1d", 0.5, 0.5, 0.5], ["Pd", "2h", 0.5, 0.5, 0.1678]], "relaxed_in": "r²SCAN", "starting_structure": "a guess, made by putting other elements into another crystal's structure, and relaxing or resizing it with learned potentials"}, "ground_state": {"method": "r²SCAN", "program": "dft", "energy_above_hull_meV_per_atom": 13, "magnetic_order": "none"}, "notes_on_the_results": {"notes": ["The free electrons' plasma energy is 5.55 eV (5.1 across c and 6.4 along c). The plasmon is given for light polarised along c, where the crystal conducts best. That polarisation's ε₁ first rises through zero at 2.59 eV, but with an ε₂ of 4.9 that is too damped to count as a plasmon. With such a loss a zero counts only if its width is under a fifth of its energy, and this one's width is 0.97 eV. The lowest zero that is sharp, or has little loss, is the plasmon at 11.19 eV.", "Up to 8 eV, the mean ε₂ of the transitions between bands has a local peak of 19 at 4.7 eV. For light polarised along c, the ε₂ of the transitions between bands is already over 1 at 0.3 eV, the lowest energy that is looked at, so no onset is given. A clear window, in which it stays under 1 just above the plasmon, is looked for only where the plasmon lies under 5 eV.", "At 633 nm, depending on the polarisation, it reflects 53% across c and 48% along c, a contrast of 5 points.", "Between 0.5 and 5 eV, a small sphere of it in water absorbs with its most prominent peak at 2.51 eV, where its cross-section for each volume is 31 μm² per μm³ and ε is −0.77 + 5.3i for the polarisation that absorbs most. The sphere's plasmon needs ε₁ near −3.5 and a small ε₂.", "From 2.42 eV to 2.58 eV, ε₁ is negative for one polarisation and positive for another. But to count as hyperbolic it has to be larger in size than ε₂ in both, and no such range is 0.05 eV wide. Within that stretch it comes nearest at 2.55 eV, where ε is 0.50 + 8.0i across c and −0.37 + 5.1i along c."]}, "run_times": {"this_property": ["r²SCAN single point with independent-particle optics (6 atoms, 588 k-points, 147-point k-mesh for the optics, 107 bands, k·p interpolation between the k-points): 51 s on 4 vCPUs (AMD EPYC)."]}}